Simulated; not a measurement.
{"formula": "Ba2TmCu3O6", "space_group": "P4/mmm", "property": "electric field gradients and quadrupole couplings", "method": {"name": "r²SCAN+U (U = 3 eV on Cu)", "program": "our DFT code", "known_error": "In our tests on 74 crystals, none a known magnet or with a U, 83 quadrupole couplings lay typically 10% from the measured ones, but small ones can be far off, and in four salts with nearly degenerate d orbitals Fe's Mössbauer splittings were mostly 1.6 to 3 times too large."}, "notes": ["The gradients are for atoms at rest. Vzz is the tensor's principal value of largest size. A coupling is the size of eQVzz/h, for the isotope's tabulated quadrupole moment Q (Stone, IAEA, INDC(NDS)-0833, 2021). A site's number counts its element's sites in the structure's order.", "The gradients are those of the magnetic state, whose order, uneven filling of the orbitals or slight distortion can give a site a gradient or an asymmetry that the structure's symmetry forbids. Where it makes a site's atoms differ, the largest is given. An NQR line leaves out the hyperfine field of that order, which would split it.", "Any hyperfine field from the 4f moments of Tm is left out.", "The remaining notes are on the crystal's structure and ground state.", "Tm is calculated as trivalent, with its 4f electrons held in the core, so their moment and levels are left out. Its PAW file is pslibrary's, regenerated with an added f projector that was set by agreement with VASP.", "Tm's empty 4f level may really lie below the conduction band, and narrow the gap.", "In our tests on ten oxides and oxychlorides of divalent Cu, the gap in r²SCAN with a U missed measured ones by 0.4 eV on average, and was from 1.0 too narrow to 0.4 too wide.", "r²SCAN+U can choose the wrong magnetic order, or give one to a crystal that really has none."], "caution": "The crystal's structure or ground state is in some doubt; see the notes after the results.", "values": {"sites": {"Ba": {"Vzz_1e21_V_per_m2": 14.4, "asymmetry": 0.0, "isotope": "137Ba", "quadrupole_coupling_size_MHz": 82.3, "highest_NQR_line_MHz": 41.2}, "Tm": {"Vzz_1e21_V_per_m2": null}, "Cu1": {"Vzz_1e21_V_per_m2": -12.3, "asymmetry": 0.0, "Vzz_axis": "along c (towards a neighbouring O)", "isotope": "63Cu", "quadrupole_coupling_size_MHz": 65.5, "highest_NQR_line_MHz": 32.7}, "Cu2": {"Vzz_1e21_V_per_m2": -7.74, "asymmetry": 0.0, "Vzz_axis": "along c", "isotope": "63Cu", "quadrupole_coupling_size_MHz": 41.2, "highest_NQR_line_MHz": 20.6}, "O1": {"Vzz_1e21_V_per_m2": 7.49, "asymmetry": 0.0, "isotope": "17O", "quadrupole_coupling_size_MHz": 4.64, "highest_NQR_line_MHz": 1.39}, "O2": {"Vzz_1e21_V_per_m2": 9.62, "asymmetry": 0.19, "isotope": "17O", "quadrupole_coupling_size_MHz": 5.96, "highest_NQR_line_MHz": 1.77}}}, "structure": {"cell": {"a": 3.834, "c": 11.855}, "sites": [["Ba", "2g", 0, 0, 0.304], ["Tm", "1a", 0, 0, 0], ["Cu", "1d", 0.5, 0.5, 0.5], ["Cu", "2h", 0.5, 0.5, 0.1343], ["O", "2h", 0.5, 0.5, 0.3472], ["O", "4i", 0, 0.5, 0.1171]], "relaxed_in": "r²SCAN+U (U = 3 eV on Cu)", "starting_structure": "a calculated one from the Open Quantum Materials Database"}, "ground_state": {"method": "r²SCAN+U", "program": "our DFT code", "energy_above_hull_meV_per_atom": 0, "magnetic_order_without_4f_moments": "antiferromagnetic"}, "notes_on_the_results": {"notes": ["In 10²¹ V/m², Vzz comes out as −1.89 (asymmetry 0.00) at Tm. That isn't given as a value, since the 4f electrons are frozen as a round shell, which leaves out their own gradient.", "By Löwdin's projections, Cu1's d orbitals hold 9.64 electrons, and dxy + dx²−y² − (dxz + dyz)/2 − dz² is +0.30, with z along the axis of Vzz; Cu2's d orbitals hold 9.33 electrons, and dxy + dx²−y² − (dxz + dyz)/2 − dz² is −0.55, with z along the axis of Vzz. These counts move charge from anions to cations, so they compare only between sites with like neighbours, and to about 0.03 electron. A positive imbalance makes Vzz more positive, but uneven p orbitals, which aren't counted, often outweigh it.", "The remaining notes are on the crystal's structure and ground state.", "The electrons with a U may settle in several states, and this is the lowest that a search found in this cell."]}, "run_times": {"this_property": ["Our DFT code, r²SCAN+U single point with electric field gradients (24 atoms, 100 k-points, spin-polarised): 19 s on 16 vCPUs (AMD EPYC).", "Our DFT code, r²SCAN+U single point (24 atoms, 100 k-points, spin-polarised): 19 s on 16 vCPUs (AMD EPYC).", "Together these used 10 vCPU-minutes."]}}